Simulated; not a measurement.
{"formula": "Rb3Sc(BO3)2", "space_group": "P-3m1", "property": "Bader charges", "method": {"name": "r²SCAN, with Bader's analysis of the density", "program": "our DFT code", "known_error": "In our tests on over 100 crystals, our DFT code's and VASP's mean charges of an element differed by 0.01 e in the median, and by about 0.3 e at most, in perchlorates, where our DFT code's match a calculation with all the electrons."}, "notes": ["A Bader charge is not an oxidation state: in a salt it's usually smaller, and in an alloy it also counts how the atoms share the space.", "Our own script averages the atoms' charges, and gives any maximum of the density on a bond between two like atoms of a non-metal or metalloid to those atoms.", "The remaining notes are on the crystal's structure and ground state.", "The gap in r²SCAN is typically 20 to 30% too narrow, by our tests."], "values": {"mean_charges_e": {"Rb": 0.84, "Sc": 2.17, "B": 2.39, "O": -1.58}, "mean_basin_volumes_Å3": {"Rb": 24.1, "Sc": 8.6, "B": 1.7, "O": 15.7}}, "structure": {"cell": {"a": 5.445, "c": 6.961}, "sites": [["Rb", "1a", 0, 0, 0], ["Rb", "2d", "1/3", "2/3", 0.2371], ["Sc", "1b", 0, 0, 0.5], ["B", "2d", "1/3", "2/3", 0.6751], ["O", "6i", 0.1861, 0.8139, 0.6773]], "relaxed_in": "r²SCAN", "starting_structure": "a calculated one from the Alexandria database"}, "ground_state": {"method": "r²SCAN", "program": "our DFT code", "energy_above_hull_meV_per_atom": 12, "magnetic_order": "none"}, "run_times": {"this_property": ["Our DFT code, r²SCAN single point with Bader charges (12 atoms, 288 k-points): 30 s on 4 vCPUs (Intel Xeon)."]}}